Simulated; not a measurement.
{"formula": "FeMoO4", "space_group": "P2/c", "property": "altermagnetism and spin splitting", "method": {"name": "r²SCAN+U (U = 2.5 eV on Fe and 2.7 eV on Mo)", "program": "dft", "known_error": "Its classing of a given order agreed with a second analysis for all 137 antiferromagnets in our tests, so it is as sure as the calculated order and structure."}, "notes": ["The remaining notes are on the crystal's structure and ground state.", "In our tests on oxides, the gap in r²SCAN with a U missed measured ones by 0.5 eV on average, and was about as often too wide as too narrow.", "r²SCAN+U can choose the wrong magnetic order, or give one to a crystal that really has none."], "structure": {"cell": {"a": 4.75, "b": 5.691, "c": 4.95, "beta": 90.42}, "sites": [["Fe", "2e", 0, 0.1768, 0.25], ["Mo", "2f", 0.5, 0.6863, 0.25], ["O", "4g", 0.2452, 0.1237, 0.8952], ["O", "4g", 0.2872, 0.3909, 0.437]], "relaxed_in": "r²SCAN+U (U = 2.5 eV on Fe and 2.7 eV on Mo)", "starting_structure": "a calculated one from the Materials Cloud three-dimensional crystals database, as copied in the data set Massive Atomic Diversity"}, "values": {"is_altermagnet": false, "largest_spin_moment_within_a_sphere_μB": 3.42}, "ground_state": {"method": "r²SCAN+U", "program": "dft", "energy_above_hull_meV_per_atom": 10, "magnetic_order": "antiferromagnetic"}, "notes_on_the_results": {"notes": ["In the calculated order, spins are parallel out to 4.43 Å, and opposed in all of the Fe–Fe pairs at 4.75 Å and in none at 4.95 Å. The real crystal's pattern can be another.", "It isn't an altermagnet, since a translation takes one spin's atoms to the other's, which makes the two spins' bands the same at every k-point. None of the orders that were searched is one."]}}